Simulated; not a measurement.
{"formula": "CsAgV2Cl8", "space_group": "P-3", "property": "effective masses", "method": {"name": "r²SCAN+U+rVV10 without spin–orbit coupling or phonons, as the bare bands' conductivity masses, averaged over each edge's carriers at 300 K", "program": "The DFT code and BoltzTraP2 26.3.1"}, "notes": ["A carrier's mass is the harmonic mean over directions.", "The distance to the next band is the least at one k-point, among the states within 0.1 eV of the edge.", "A density-of-states mass is that of one band with both spins which would hold as many carriers.", "The moments are held in their order, which a real crystal may have lost at 300 K. Another order, even of nearly the same energy, can halve or double a heavy mass.", "These masses can depend strongly on the U, and with the same U two codes differed by a quarter in one of our tests. Real carriers in such a crystal may hop as small polarons, which are left out.", "Coordinates of k are in the reciprocal axes of the conventional cell.", "The remaining notes are on the crystal's structure and ground state.", "In our tests on five chlorides and bromides, the gap in r²SCAN with a U was up to 1.5 eV too narrow.", "r²SCAN+U+rVV10 can choose the wrong magnetic order, or give one to a crystal that really has none."], "caution": "Some of these results are doubtful; see the notes after them.", "values": {"electron_mass_mₑ": 13, "electron_masses_by_direction_mₑ": {"in the ab plane": 12, "along c": 18}, "electron_density_of_states_mass_mₑ": 13, "effective_density_of_conduction_states_at_300_K_per_cm3": 1.1e+21, "conduction_bottom_at": "near k = (0.43, 0.09, 0.22)", "distance_to_the_next_conduction_band_of_its_spin_eV": 0.01, "distance_to_the_conduction_bottom_of_the_other_spin_eV": 0.83, "hole_mass_mₑ": 6.6, "hole_masses_by_direction_mₑ": {"in the ab plane": 6.5, "along c": 6.9}, "hole_density_of_states_mass_mₑ": 10, "effective_density_of_valence_states_at_300_K_per_cm3": 8.4e+20, "valence_top_at": "near k = (0.03, 0.27, 0.1)", "distance_to_the_next_valence_band_of_its_spin_eV": 0.0, "distance_to_the_valence_top_of_the_other_spin_eV": 0.69}, "structure": {"cell": {"a": 6.446, "c": 9.212}, "sites": [["Cs", "1a", 0, 0, 0], ["Ag", "1b", 0, 0, 0.5], ["V", "2d", "1/3", "2/3", 0.2575], ["Cl", "2d", "1/3", "2/3", 0.0153], ["Cl", "6g", -0.0036, 0.3351, 0.3246]], "relaxed_in": "r²SCAN+U+rVV10 (U = 1 eV on V)", "starting_structure": "a calculated one from the Alexandria database"}, "ground_state": {"method": "r²SCAN+U+rVV10", "program": "dft", "energy_above_hull_meV_per_atom": 89, "magnetic_order": "ferromagnetic", "kind_of_order_is_decided_in_this_method": false}, "notes_on_the_results": {"notes": ["The conduction band comes within 0.02 eV of its bottom at M too.", "The valence band comes within 0.02 eV of its top at M too.", "The remaining notes are on the crystal's structure and ground state.", "The magnetic order is undecided, since the lowest states are too close to rank with confidence.", "The gap depends on the order: in r²SCAN+U+rVV10 and on the same k-points, another state, with opposed spins and no net moment, has a gap that is 0.17 eV wider."], "on_the_method": {"known_error": "We have no test on magnets or on bands as narrow as its electrons' and holes', whose masses depend strongly on the functional and the U, and whose real carriers often hop as small polarons."}}, "run_times": {"this_property": ["r²SCAN+U+rVV10 single point with band energies, 6 runs (12 atoms, 150 k-points, spin-polarised): from 17 s (bands at 2 k-points) to 67 s (bands at 320 k-points) on 16 vCPUs (Intel Xeon), summing to 4.2 min.", "BoltzTraP2, band interpolation and Boltzmann transport (12 atoms, 10 bands, 446 irreducible k-points): 5 s on 4 vCPUs (AMD EPYC).", "Together these used 67 vCPU-minutes."]}}